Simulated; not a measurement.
{"formula": "NaH2ICl8", "space_group": "C2/m", "property": "spin–orbit splittings at the band edges", "method": {"name": "r²SCAN with spin–orbit coupling", "program": "dft", "known_error": "In our tests on 11 semiconductors with no atom heavier than tellurium, r²SCAN's split-off energies were typically 5% under the measured ones (in Carrier and Wei, arXiv:cond-mat/0403409), while its gaps are usually too narrow, and its spin splittings have had only one test against measurement (Sakano et al., arXiv:1205.3005)."}, "notes": ["The bands, and so the gap, were made self-consistent with spin–orbit coupling, with no atom moved.", "The crystal has an inversion, which with time reversal keeps every level twofold, so no band's spins are split.", "Coordinates of k are in the reciprocal axes of the conventional cell.", "The remaining notes are on the crystal's structure and ground state.", "The gap of a halide in r²SCAN+rVV10 is typically 25 to 35% too narrow, by our tests.", "With spin–orbit coupling a gap in r²SCAN+rVV10 is usually too narrow, so it needn't be nearer the real one than the gap without."], "caution": "The crystal's structure or ground state is in some doubt; see the notes after the results.", "structure": {"cell": {"a": 10.067, "b": 7.525, "c": 7.764, "beta": 91.74}, "sites": [["Na", "2a", 0, 0, 0], ["H", "4i", 0.2781, 0, 0.8128], ["I", "2c", 0, 0, 0.5], ["Cl", "4i", 0.2467, 0, 0.5101], ["Cl", "4i", 0.2825, 0, 0.9804], ["Cl", "8j", 0.0016, 0.2355, 0.7278]], "relaxed_in": "r²SCAN+rVV10", "starting_structure": "a calculated one from the Alexandria database"}, "values": {"r²SCAN_gap_without_the_coupling_eV": 2.61, "r²SCAN_gap_with_the_coupling_eV": 2.4, "valence_top_at": "near k = (0.02, 0.4, 0)", "conduction_bottom_at": "zone-boundary point k = (1, 0, −0.5)", "valence_spin_splitting_meV": 0, "valence_spin_splitting_coefficient_α_eV_Å": 0, "conduction_spin_splitting_meV": 0, "conduction_spin_splitting_coefficient_α_eV_Å": 0}, "ground_state": {"method": "r²SCAN+rVV10", "program": "dft", "energy_above_hull_meV_per_atom": 14, "magnetic_order": "none"}, "notes_on_the_results": {"notes": ["Without the coupling, the conduction edge at the zone-boundary point k = (1, 0, −0.5) has three levels within 698 meV. With it, the second pair of levels there lies 668 meV higher than the first, and the third 1.03 eV higher. The closest fit to one threefold level has a split-off energy of 674 meV. That doesn't count as a value, since levels so far apart may be unrelated, and fit by chance.", "Without the coupling, the valence edge isn't a threefold level that lies clear of the other bands, so it gets no split-off energy.", "The remaining notes are on the crystal's structure and ground state.", "The crystal's relaxation moved far from the starting structure.", "The crystal's relaxation began in space group P-1 with 12 atoms in the primitive cell, and ended within 0.03 Å of the higher symmetry of space group C2/m."]}, "run_times": {"this_property": ["r²SCAN single point (12 atoms, 36 k-points): 8 s on 4 vCPUs (Intel Xeon).", "r²SCAN single point (12 atoms, 144 k-points): 10 s on 16 vCPUs (Intel Xeon).", "r²SCAN single point with band energies, 2 runs (12 atoms, 36 k-points): 8 s (bands at 155 k-points) and 9 s (bands at 76 k-points) on 16 vCPUs (Intel Xeon).", "r²SCAN single point with band energies (12 atoms, 36 k-points, bands at 30 k-points): 18 s on 4 vCPUs (Intel Xeon).", "r²SCAN+SOC single point with band energies (12 atoms, 36 k-points, with a search for the band edges over many further k-points): 14 s on 16 vCPUs (Intel Xeon).", "Together these used 13 vCPU-minutes."]}}